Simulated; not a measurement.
{"formula": "Zn2TeS", "space_group": "Cm", "property": "second-order optical susceptibility", "method": {"name": "r²SCAN perturbation theory to third order, for the electrons at low frequency with the ions held", "program": "The DFT code, with our own scripts for the figures over directions", "known_error": "In our tests on 17 crystals with gaps over 1.5 eV in r²SCAN, a main entry was typically 15% from the one measured with infrared light and at worst 3 times it, in NaNO₂, and small entries were far rougher."}, "notes": ["The response has local fields but no excitons, and keeps r²SCAN's own gap, which is about 1.6 eV on its k-mesh, though a mesh can miss the band edges.", "d is half of χ⁽²⁾, in Voigt's notation with x along a, y along b and z normal to both. Symmetry, and Kleinman's at low frequency, gives the entries that aren't listed, and all change sign in the inverted crystal.", "A powder's d is Kurtz and Perry's root mean square over orientations, which ignores phase matching. The largest d is a size, without its sign.", "The values leave out spin–orbit coupling.", "The remaining notes are on the crystal's structure and ground state.", "The gap in r²SCAN is typically 20 to 30% too narrow, by our tests."], "values": {"powder_d_pm_per_V": 21.4, "largest_d_with_pump_and_harmonic_polarised_alike_pm_per_V": 33.3, "light_polarised_for_that_d": "at θ = 79° from z and φ = 0° from x", "d_pm_per_V": {"d11": 29.8, "d32": -21.5, "d13": -15.2, "d33": 12.7, "d31": 12.1, "d12": -9.57}, "refractive_indices_for_light_polarised": {"at θ = 6° from z and φ = 0° from x": 2.59, "along b": 2.605, "at θ = 84° from z and φ = 180° from x": 2.609}, "miller_ratio_pm_per_V": 0.112}, "structure": {"cell": {"a": 13.464, "b": 4.078, "c": 7.037, "beta": 100.39}, "sites": [["Zn", "2a", 0, 0, 0], ["Zn", "2a", 0.2278, 0, 0.748], ["Zn", "2a", 0.4718, 0, 0.4433], ["Zn", "2a", 0.7437, 0, 0.2031], ["Te", "2a", 0.4256, 0, 0.7915], ["Te", "2a", 0.6692, 0, 0.5256], ["S", "2a", 0.1784, 0, 0.0482], ["S", "2a", 0.921, 0, 0.275]], "relaxed_in": "r²SCAN", "starting_structure": "a calculated one from the Alexandria database"}, "ground_state": {"method": "r²SCAN", "program": "dft", "energy_above_hull_meV_per_atom": 50, "magnetic_order": "none"}, "notes_on_the_results": {"notes": ["Miller's ratio is the powder's d over the cube of the mean linear susceptibility. The run bounds its own numerical error at 0.01 pm/V in an entry of d."]}, "run_times": {"this_property": ["r²SCAN DFPT Raman tensors and χ⁽²⁾ with their ground state (8 atoms, 144 k-points, 1,352-point k-mesh for the density and further k-points of its own for the field's response): 8.2 min on 16 vCPUs (AMD EPYC)."]}}